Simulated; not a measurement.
{"formula": "CaAl2O4", "space_group": "P2_1/c", "property": "Bader charges", "method": {"name": "r²SCAN, with Bader's analysis of the density", "program": "our DFT code", "known_error": "In our tests on over 100 crystals, our DFT code's and VASP's mean charges of an element differed by 0.01 e in the median, and by about 0.3 e at most, in perchlorates, where our DFT code's match a calculation with all the electrons."}, "notes": ["A Bader charge is not an oxidation state: in a salt it's usually smaller, and in an alloy it also counts how the atoms share the space.", "Our own script averages the atoms' charges, and gives any maximum of the density on a bond between two like atoms of a non-metal or metalloid to those atoms.", "The remaining notes are on the crystal's structure and ground state.", "The measured crystal that matches it was made under high pressure, and may be only metastable at normal pressure.", "A real form can lie above another if it is made at high pressure or temperature. DFT can also misrank two forms, as r²SCAN puts rutile above anatase, and hcp Co above bcc.", "The gap in r²SCAN is typically 20 to 30% too narrow, by our tests."], "caution": "The crystal's structure or ground state is in some doubt; see the notes after the results.", "values": {"mean_charges_e": {"Ca": 1.64, "Al": 2.56, "O": -1.69}, "mean_basin_volumes_Å3": {"Ca": 12.5, "Al": 3.5, "O": 17.0}}, "structure": {"cell": {"a": 7.937, "b": 8.604, "c": 10.273, "beta": 95}, "sites": [["Ca", "4e", 0.0008, 0.2141, 0.128], ["Ca", "4e", 0.4653, 0.2413, 0.146], ["Al", "4e", 0.1787, 0.5559, 0.1388], ["Al", "4e", 0.2255, 0.059, 0.3682], ["Al", "4e", 0.2934, 0.6082, 0.6162], ["Al", "4e", 0.304, 0.0976, 0.8901], ["O", "4e", 0.0212, 0.5155, 0.8301], ["O", "4e", 0.151, 0.7424, 0.0726], ["O", "4e", 0.2147, 0.0654, 0.0393], ["O", "4e", 0.23, 0.2442, 0.2922], ["O", "4e", 0.2712, 0.0778, 0.5376], ["O", "4e", 0.2844, 0.5752, 0.2973], ["O", "4e", 0.3495, 0.5665, 0.7824], ["O", "4e", 0.4886, 0.6578, 0.5612]], "relaxed_in": "r²SCAN", "starting_structure": "a measured one from the Crystallography Open Database"}, "ground_state": {"method": "r²SCAN", "program": "our DFT code", "energy_above_hull_meV_per_atom": 10, "magnetic_order": "none"}, "notes_on_the_results": {"notes": ["The remaining notes are on the crystal's structure and ground state.", "The crystal lies 10 meV per atom above another structure of this formula, one from the Materials Project in space group P2_1/m."]}, "run_times": {"this_property": ["Our DFT code, r²SCAN single point with Bader charges (56 atoms, 60 k-points): 24 s on 16 vCPUs (AMD EPYC)."]}}